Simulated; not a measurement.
{"formula": "BaY2CuO5", "space_group": "Pnma", "property": "a calculation that gave no result", "of": "the electronic and static permittivities, Born charges and optical vibrations at Γ", "method": {"name": "the dielectric response, starting from the crystal as relaxed in B3LYP", "program": "Our DFT code and perhaps 0.2.0", "in_general": "Perturbation theory gives the electronic permittivity and, except in most magnets, the Born charges. Where it can't take the ground state's functional, another stands in. Harmonic vibrations give the ions' part. Against measurements, r²SCAN's electronic permittivity was typically 5% off (HSE06's 2%), at worst 31% high or 66% low, and the top frequency 3%. Across 120 crystals, r²SCAN's static permittivity was typically 4% off below 20, and 21% above. Our DFT code gives the electrons' response and force constants. A repeat uses VASP. Our own scripts take slopes where runs give only forces or Berry phases, impose symmetry and sum rules, find the modes, and apply Gonze and Lee's formulas."}, "notes": ["Its times may leave out other runs that it had begun."], "structure": {"cell": {"a": 12.255, "b": 5.705, "c": 7.272}, "sites": [["Ba", "4c", 0.0954, 0.25, 0.0679], ["Y", "4c", 0.2134, 0.25, 0.6127], ["Y", "4c", 0.4269, 0.25, 0.8945], ["Cu", "4c", 0.3394, 0.25, 0.2808], ["O", "4c", 0.4015, 0.25, 0.5838], ["O", "8d", 0.0696, 0.5068, 0.6594], ["O", "8d", 0.2288, 0.0048, 0.3538]], "relaxed_in": "B3LYP", "starting_structure": "a measured one from the Crystallography Open Database"}, "notes_on_the_results": {"notes": ["It was stopped before it finished."]}, "run_times": {"this_calculation": ["Our DFT code, B3LYP single point (72 atoms, 8 k-points, spin-polarised): 3.0 min on 16 vCPUs (AMD EPYC).", "Our DFT code, B3LYP DFPT permittivity and Born charges with their ground state, unfinished (72 atoms, 8 k-points, spin-polarised): 12 h on 32 vCPUs (Intel Xeon).", "Together these used 391 vCPU-hours."]}}